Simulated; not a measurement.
{"formula": "Sb2O3", "space_group": "Pccn", "property": "Bader charges", "method": {"name": "r²SCAN, with Bader's analysis of the density", "program": "our DFT code", "known_error": "In our tests on over 100 crystals, our DFT code's and VASP's mean charges of an element differed by 0.01 e in the median, and by about 0.3 e at most, in perchlorates, where our DFT code's match a calculation with all the electrons."}, "notes": ["A Bader charge is not an oxidation state: in a salt it's usually smaller, and in an alloy it also counts how the atoms share the space.", "Our own script averages the atoms' charges, and gives any maximum of the density on a bond between two like atoms of a non-metal or metalloid to those atoms.", "The values leave out spin–orbit coupling.", "The remaining notes are on the crystal's structure and ground state.", "The gap in r²SCAN is typically 20 to 30% too narrow, by our tests."], "values": {"mean_charges_e": {"Sb": 1.94, "O": -1.3}, "mean_basin_volumes_Å3": {"Sb": 21.4, "O": 14.3}}, "structure": {"cell": {"a": 5.029, "b": 12.519, "c": 5.438}, "sites": [["Sb", "8e", 0.0465, 0.1274, 0.1786], ["O", "4c", 0.25, 0.25, 0.0247], ["O", "8e", 0.152, 0.0592, 0.8567]], "relaxed_in": "r²SCAN", "starting_structure": "a measured one from the Crystallography Open Database"}, "ground_state": {"method": "r²SCAN", "program": "our DFT code", "energy_above_hull_meV_per_atom": 0, "magnetic_order": "none"}, "run_times": {"this_property": ["Our DFT code, r²SCAN single point with Bader charges (20 atoms, 120 k-points): 31 s on 4 vCPUs (AMD EPYC)."]}}